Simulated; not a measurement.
{"formula": "Cd3InCr8S16", "space_group": "R3m", "property": "electric field gradients and quadrupole couplings", "method": {"name": "r²SCAN", "program": "dft", "known_error": "In our tests on 74 crystals, none a known magnet or with a U, 83 quadrupole couplings lay typically 10% from the measured ones, but small ones can be far off, and in four salts with nearly degenerate d orbitals Fe's Mössbauer splittings were mostly 1.6 to 3 times too large."}, "notes": ["The gradients are for atoms at rest. Vzz is the tensor's principal value of largest size. A coupling is the size of eQVzz/h, for the isotope's tabulated quadrupole moment Q (Stone, IAEA, INDC(NDS)-0833, 2021). A site's number counts its element's sites in the structure's order.", "Spin–orbit coupling is left out, which can move the gradients at and beside In. In our tests it moved some heavy elements' by next to nothing, and Bi's in Bi₂Se₃ by over half.", "The gradients are those of the magnetic state, whose order, uneven filling of the orbitals or slight distortion can give a site a gradient or an asymmetry that the structure's symmetry forbids. Where it makes a site's atoms differ, the largest is given. An NQR line leaves out the hyperfine field of that order, which would split it.", "The remaining notes are on the crystal's structure and ground state.", "Without a U, r²SCAN can turn an insulating sulfide or selenide with moments into a metal, as r²SCAN did GaV₄S₈ in our tests, though most such metals had no gap in HSE06 either.", "r²SCAN can give a metal moments that are too large, or that the real one lacks, and can choose the wrong order."], "caution": "Some of these results are doubtful; see the notes after them.", "values": {"sites": {"Cd1": {"Vzz_1e21_V_per_m2": 0.16, "asymmetry": 0.0}, "Cd2": {"Vzz_1e21_V_per_m2": -0.32, "asymmetry": 0.0}, "Cd3": {"Vzz_1e21_V_per_m2": -0.14, "asymmetry": 0.0}, "In": {"Vzz_1e21_V_per_m2": 0.45, "asymmetry": 0.0, "Vzz_axis": "along c (towards a neighbouring S)", "isotope": "115In", "quadrupole_coupling_size_MHz": 8.31, "highest_NQR_line_MHz": 1.39}, "Cr1": {"Vzz_1e21_V_per_m2": -1.27, "asymmetry": 0.0, "isotope": "53Cr", "quadrupole_coupling_size_MHz": 4.61, "highest_NQR_line_MHz": 2.31}, "Cr2": {"Vzz_1e21_V_per_m2": -1.28, "asymmetry": 0.0, "isotope": "53Cr", "quadrupole_coupling_size_MHz": 4.65, "highest_NQR_line_MHz": 2.32}, "Cr3": {"Vzz_1e21_V_per_m2": -1.32, "asymmetry": 0.22, "isotope": "53Cr", "quadrupole_coupling_size_MHz": 4.8, "highest_NQR_line_MHz": 2.42}, "Cr4": {"Vzz_1e21_V_per_m2": -1.33, "asymmetry": 0.42, "isotope": "53Cr", "quadrupole_coupling_size_MHz": 4.83, "highest_NQR_line_MHz": 2.49}, "S1": {"Vzz_1e21_V_per_m2": 2.02, "asymmetry": 0.0, "isotope": "33S", "quadrupole_coupling_size_MHz": 3.4, "highest_NQR_line_MHz": 1.7}, "S2": {"Vzz_1e21_V_per_m2": 1.98, "asymmetry": 0.0, "isotope": "33S", "quadrupole_coupling_size_MHz": 3.33, "highest_NQR_line_MHz": 1.66}, "S3": {"Vzz_1e21_V_per_m2": 6.6, "asymmetry": 0.0, "isotope": "33S", "quadrupole_coupling_size_MHz": 11.1, "highest_NQR_line_MHz": 5.54}, "S4": {"Vzz_1e21_V_per_m2": 2.59, "asymmetry": 0.0, "isotope": "33S", "quadrupole_coupling_size_MHz": 4.35, "highest_NQR_line_MHz": 2.18}, "S5": {"Vzz_1e21_V_per_m2": 2.13, "asymmetry": 0.1, "isotope": "33S", "quadrupole_coupling_size_MHz": 3.57, "highest_NQR_line_MHz": 1.79}, "S6": {"Vzz_1e21_V_per_m2": 6.67, "asymmetry": 0.04, "isotope": "33S", "quadrupole_coupling_size_MHz": 11.2, "highest_NQR_line_MHz": 5.59}, "S7": {"Vzz_1e21_V_per_m2": 2.46, "asymmetry": 0.09, "isotope": "33S", "quadrupole_coupling_size_MHz": 4.13, "highest_NQR_line_MHz": 2.07}, "S8": {"Vzz_1e21_V_per_m2": 2.21, "asymmetry": 0.16, "isotope": "33S", "quadrupole_coupling_size_MHz": 3.71, "highest_NQR_line_MHz": 1.86}}}, "structure": {"cell": {"a": 7.288, "c": 35.701}, "sites": [["Cd", "3a", 0, 0, 0], ["Cd", "3a", 0, 0, 0.1251], ["Cd", "3a", 0, 0, 0.4998], ["In", "3a", 0, 0, 0.6246], ["Cr", "3a", 0, 0, 0.314], ["Cr", "3a", 0, 0, 0.8119], ["Cr", "9b", 0.165, 0.835, 0.8952], ["Cr", "9b", 0.1658, 0.8342, 0.3959], ["S", "3a", 0, 0, 0.1952], ["S", "3a", 0, 0, 0.4299], ["S", "3a", 0, 0, 0.6943], ["S", "3a", 0, 0, 0.9298], ["S", "9b", 0.1465, 0.8535, 0.768], ["S", "9b", 0.1471, 0.8529, 0.2686], ["S", "9b", 0.1864, 0.8136, 0.0236], ["S", "9b", 0.1868, 0.8132, 0.5229]], "relaxed_in": "r²SCAN", "starting_structure": "a guess, made by putting other elements into another crystal's structure, and relaxing or resizing it with learned potentials"}, "ground_state": {"method": "r²SCAN", "program": "dft", "energy_above_hull_meV_per_atom": 8, "magnetic_order": "ferromagnetic"}, "notes_on_the_results": {"notes": ["At In, a coarser mesh of k-points changes the gradient by 5%.", "By Löwdin's projections, In's p orbital along the axis of Vzz holds 0.50 electrons, and the two across it 0.51 each on average. These counts move charge from anions to cations, so they compare only between sites with like neighbours, and to about 0.03 electron. In our tests an imbalance of under 0.2 electron followed the gradient poorly.", "At Cd1, Cd2, Cd3, Cr1, Cr2, Cr3, Cr4, S1, S2, S3, S4, S5, S6, S7 and S8, a coarser mesh of k-points may change the gradient by up to a quarter, or by 0.04 × 10²¹ V/m² where it is small.", "The remaining notes are on the crystal's structure and ground state.", "The ground state's Fermi level lies about 0.7 eV above a gap of about 1.0 eV, with 1 electron between them for every 28 atoms."]}, "run_times": {"this_property": ["r²SCAN single point with electric field gradients, 2 runs (28 atoms, spin-polarised): 52 s (108 k-points) and 2.4 min (196 k-points) on 16 vCPUs (Intel Xeon).", "r²SCAN single point (28 atoms, 196 k-points, spin-polarised): 3.0 min on 16 vCPUs (Intel Xeon).", "Together these used 1.7 vCPU-hours."]}}